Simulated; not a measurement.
{"formula": "Zr3Au", "space_group": "Pm-3n", "property": "relaxed structure and ground state", "method": {"name": "revPBE+D3", "program": "dft", "in_general": "The crystal is relaxed with density functional theory in a plane-wave PAW code, using revPBE+D3, with spin. That is revPBE, a GGA functional, with the D3(BJ) correction for dispersion forces. DFT starts from a learned potential's guess (PET-MAD or PET-OMat) where that lies near the starting structure, and from the starting structure too where the guess goes far. A few collinear magnetic orders are tried wherever a moment survives, and the relaxation keeps the starting symmetry unless such an order lowers it. All this is at 0 K, for perfectly ordered crystals, without zero-point energy, spin–orbit coupling or a Hubbard U."}, "values": {"volume_Å3_per_atom": 19.92, "density_g_per_cm3": 9.81, "formation_energy_eV_per_atom": -0.387, "band_gap_eV": 0.0, "magnetic_order": "none"}, "structure": {"cell": {"a": 5.422}, "sites": [["Zr", "6c", 0.25, 0, 0.5], ["Au", "2a", 0, 0, 0]], "relaxed_in": "revPBE+D3", "starting_structure": "a measured one from the Crystallography Open Database", "before_relaxation": {"space_group": "Pm-3n", "cell": {"a": 5.486}, "sites": [["Zr", "6c", 0.25, 0, 0.5], ["Au", "2a", 0, 0, 0]]}}, "measured": ["Measured at an unlisted temperature: a = 5.486 Å (Zeitschrift für Metallkunde 53, 433, 1962; COD 1510331). The relaxed volume is 3.5% smaller."], "notes_on_the_results": {"notes": ["Relaxed Zr₃Au: space group Pm-3n, 8 atoms in the primitive cell, 19.92 Å³ per atom, 9.81 g/cm³", "Neighbours: Zr has 10 Zr (2 at 2.71 and 8 at 3.32 Å) and 4 Au at 3.03 Å. Au has 12 Zr at 3.03 Å [icosahedron].", "Formation energy: −0.387 eV per atom, from hcp Zr (space group P6_3/mmc) and fcc Au (space group Fm-3m).", "Magnetism: no moments. No lower state came from starting with parallel or opposed spins.", "Band gap (revPBE+D3): none, so it is a metal. The density of states at the Fermi level, averaged over about 0.1 eV, is 1.04 per eV per atom."]}, "run_times": {"this_calculation": ["revPBE+D3 single point, 16 runs: from 4 s (8 atoms, 256 k-points, spin-polarised, light settings) to 54 s (16 atoms, 128 k-points, spin-polarised, light settings) on 4 vCPUs, summing to 4.9 min.", "revPBE+D3 relaxation (8 atoms, 256 k-points, 5 steps): 11 s on 4 vCPUs (Intel Xeon).", "revPBE+D3 single point with band energies (8 atoms, 250 k-points, bands at 68 k-points): 23 s on 4 vCPUs (Intel Xeon).", "s-dftd3, D3 dispersion energies at several volumes (8 atoms): 1 s on 4 vCPUs (AMD EPYC).", "Together these used 22 vCPU-minutes."]}}